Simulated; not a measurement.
{"formula": "Mg2As2O5", "space_group": "P-1", "property": "spin–orbit splittings at the band edges", "method": {"name": "r²SCAN with spin–orbit coupling", "program": "dft", "known_error": "In our tests on 11 semiconductors with no atom heavier than tellurium, r²SCAN's split-off energies were typically 5% under the measured ones (in Carrier and Wei, arXiv:cond-mat/0403409), while its gaps are usually too narrow, and its spin splittings have had only one test against measurement (Sakano et al., arXiv:1205.3005)."}, "notes": ["The bands, and so the gap, were made self-consistent with spin–orbit coupling, with no atom moved.", "The crystal has an inversion, which with time reversal keeps every level twofold, so no band's spins are split.", "Coordinates of k are in the reciprocal axes of the conventional cell.", "The remaining notes are on the crystal's structure and ground state.", "The gap in r²SCAN is typically 20 to 30% too narrow, by our tests."], "structure": {"cell": {"a": 6.22, "b": 9.055, "c": 9.217, "alpha": 68.06, "beta": 82.18, "gamma": 79.68}, "sites": [["Mg", "2i", 0.1, 0.4102, 0.1546], ["Mg", "2i", 0.1692, 0.7469, 0.5324], ["Mg", "2i", 0.3433, 0.0923, 0.3711], ["Mg", "2i", 0.3945, 0.6041, 0.8504], ["As", "2i", 0.1149, 0.9637, 0.7506], ["As", "2i", 0.2346, 0.7232, 0.1677], ["As", "2i", 0.2773, 0.2163, 0.9833], ["As", "2i", 0.2914, 0.3879, 0.4892], ["O", "2i", 0.1185, 0.7569, 0.772], ["O", "2i", 0.1199, 0.9576, 0.3616], ["O", "2i", 0.1278, 0.3216, 0.3892], ["O", "2i", 0.1735, 0.4271, 0.9109], ["O", "2i", 0.2283, 0.6096, 0.3799], ["O", "2i", 0.3265, 0.5641, 0.0969], ["O", "2i", 0.334, 0.0047, 0.6049], ["O", "2i", 0.3856, 0.2364, 0.1448], ["O", "2i", 0.4632, 0.6546, 0.6127], ["O", "2i", 0.4879, 0.7955, 0.1491]], "relaxed_in": "r²SCAN", "starting_structure": "a guess, made by putting other elements into another crystal's structure, and relaxing or resizing it with learned potentials"}, "values": {"r²SCAN_gap_without_the_coupling_eV": 3.43, "r²SCAN_gap_with_the_coupling_eV": 3.43, "valence_top_at": "near k = (−0.08, 0.42, 0.5)", "conduction_bottom_at": "zone-boundary point k = (0.5, 0, 0.5)", "valence_spin_splitting_meV": 0, "valence_spin_splitting_coefficient_α_eV_Å": 0, "conduction_spin_splitting_meV": 0, "conduction_spin_splitting_coefficient_α_eV_Å": 0}, "ground_state": {"method": "r²SCAN", "program": "dft", "energy_above_hull_meV_per_atom": 0, "magnetic_order": "none"}, "notes_on_the_results": {"notes": ["Without the coupling, neither edge is a threefold level that lies clear of the other bands, so no split-off energy is given."]}, "run_times": {"this_property": ["r²SCAN+SOC single point with band energies (36 atoms, 24 k-points, with a search for the band edges over many further k-points): 40 s on 16 vCPUs (AMD EPYC)."]}}